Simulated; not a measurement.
{"formula": "TlAcI", "space_group": "R-3m", "property": "one free layer's structure and bands, and the energy to peel it off the crystal", "method": {"name": "r²SCAN+rVV10, with HSE06 for the gap that is marked so", "program": "dft", "known_error": "In our tests its exfoliation energies lay within the wide scatter of measurements for three crystals and 35% under the one measurement for a fourth, the gaps of 11 monolayers were on average a fifth narrower than tunnelling spectra give on a substrate (which itself narrows them), and the ionisation energies of three dichalcogenides were within 0.15 eV of the usual values on a substrate, so that with the narrow gaps their affinities came out 0.4 to 0.6 eV too large, while wide-gap BN's ionisation energy was 1.5 eV too small. Those tests were all without HSE06."}, "notes": ["The layer's other figures leave out spin–orbit coupling.", "The shortest contact between the crystal's layers is I–I.", "The layer was relaxed with about 14 Å of vacuum between its images, keeping its symmetry, and wasn't tested for distortions or unstable vibrations. Its cell is converged to about 0.3% by its stress, with any steps made between relaxations in fixed cells.", "The space group and the ground state are the bulk crystal's, as are the sizes of the errors in the later notes, though their warnings about the method hold for the layer too.", "The remaining notes are on the crystal's structure and ground state.", "Without spin–orbit coupling, the gap in r²SCAN+rVV10 of a halide of Tl or Pb is typically about 10% too narrow.", "With spin–orbit coupling a gap in r²SCAN+rVV10 is usually too narrow, so it needn't be nearer the real one than the gap without."], "caution": "Some of these results are doubtful; see the notes after them.", "values": {"exfoliation_energy_meV_per_Å2": 11.6, "exfoliation_energy_meV_per_atom": 39, "layer_band_gap_eV": 0.67, "layer_gap_is_direct": null, "layer_least_direct_gap_eV": 0.73, "layer_least_direct_gap_at": "Γ", "layer_band_gap_hse06_eV": 0.8, "layer_band_gap_with_spin_orbit_eV": 0.54, "layer_ionisation_energy_eV": 4.05, "layer_electron_affinity_eV": 3.38, "layer_magnetic_order": "none", "layer_thickness_between_outermost_nuclei_Å": 8.63, "layer_strain_when_freed_percent": -0.2, "layer_spacing_in_the_crystal_Å": 11.82, "shortest_contact_between_layers_Å": 4.27}, "structure": {"free_layer": {"layer_group_in_its_standard_setting": "p-3m1", "cell": {"a": 4.808, "b": 4.808, "gamma": 120.0}, "columns": ["element", "x", "y", "height_Å"], "atoms": [["Tl", 0.6667, 0.3333, -0.54], ["Tl", 0.3333, 0.6667, 0.54], ["Ac", 0.0, 0.0, -2.285], ["Ac", 0.0, 0.0, 2.285], ["I", 0.3333, 0.6667, -4.315], ["I", 0.6667, 0.3333, 4.315]], "relaxed_in": "r²SCAN+rVV10"}, "bulk_crystal": {"cell": {"a": 4.817, "c": 35.47}, "sites": [["Tl", "6c", 0, 0, 0.1515], ["Ac", "6c", 0, 0, 0.4357], ["I", "6c", 0, 0, 0.2877]], "relaxed_in": "r²SCAN+rVV10", "starting_structure": "a calculated one from the Alexandria database"}}, "ground_state": {"method": "r²SCAN+rVV10", "program": "dft", "energy_above_hull_meV_per_atom": 0, "magnetic_order": "none"}, "notes_on_the_results": {"notes": ["The layer's gap comes out indirect, with its valence top at Γ and its conduction bottom at M, but by under 0.1 eV, too little for the method to settle.", "In HSE06, by the DFT code, at the same positions and without spin–orbit coupling, the layer's gap is 0.80 eV, indirect by 0.16 eV. The crystal's gap in HSE06 is 0.62 eV.", "In the DFT code's r²SCAN+rVV10, the layer's gap is 0.54 eV with spin–orbit coupling and 0.67 eV without. The gaps alone don't show whether it has inverted the bands."]}, "run_times": {"this_property": ["r²SCAN+rVV10 single point, 7 runs (6 atoms): from 18 s (49 k-points, cell with vacuum) to 66 s (196 k-points) on 4 vCPUs, summing to 4.4 min.", "r²SCAN+rVV10 single point (6 atoms, 196 k-points): 27 s on 16 vCPUs (AMD EPYC).", "r²SCAN+rVV10 relaxation in a fixed cell, 3 runs (6 atoms, 49 k-points, cell with vacuum): from 68 s (3 steps) to 86 s (4 steps) on 4 vCPUs (Intel Xeon), summing to 3.9 min.", "r²SCAN+rVV10 single point with band energies, 4 runs (6 atoms, 49 k-points, cell with vacuum): from 27 s (bands at 13 k-points) to 64 s (bands at 39 k-points) on 4 vCPUs, summing to 2.6 min.", "HSE06 single point with band energies, 2 runs (6 atoms): 19 s (100 k-points, bands at 1 k-point) and 21 s (36 k-points, bands at 2 k-points, cell with vacuum) on 32 vCPUs (AMD EPYC).", "r²SCAN+rVV10+SOC single point with band energies, 2 runs (6 atoms, 36 k-points, cell with vacuum): 33 s (bands at 9 k-points) and 3.8 min (with a search for the band edges over many further k-points) on 16 vCPUs (AMD EPYC).", "Together these used 2.4 vCPU-hours."]}}